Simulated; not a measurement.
{"formula": "Na2InVF6", "space_group": "P1", "property": "band gap", "method": {"name": "HSE06, without phonons or spin–orbit coupling", "program": "dft", "known_error": "In our tests on 44 magnetic insulators of 3d metals, HSE06 missed the measured gap, mostly an edge of absorption, by 0.7 eV on average, and was usually too wide."}, "notes": ["The least direct gap is taken within one spin.", "HSE06's band edges were sought on its k-mesh, at points where the ground state's bands lie at or near their edges, and where its own levels pointed to a narrower gap. So a place that symmetry doesn't fix is usually taken from those bands, and is only rough.", "Excitations within a partly filled d shell can absorb light far below this gap.", "HSE06 with spin–orbit coupling isn't set up here for magnets.", "Spin–orbit coupling, which is left out, may change this gap.", "Coordinates of k are in the reciprocal axes of the conventional cell.", "The remaining notes are on the crystal's structure and ground state.", "r²SCAN+U can choose the wrong magnetic order, or give one to a crystal that really has none."], "caution": "The crystal's structure or ground state is in some doubt; see the notes after the results.", "structure": {"cell": {"a": 5.734, "b": 5.725, "c": 6.25, "alpha": 63.01, "beta": 62.98, "gamma": 59.99}, "sites": [["Na", "1a", 0, 0, 0], ["Na", "1a", 0.4736, 0.476, 0.5838], ["In", "1a", 0.2104, 0.213, 0.3706], ["V", "1a", 0.6741, 0.6726, 0.9846], ["F", "1a", 0.0368, 0.7136, 0.7967], ["F", "1a", 0.3065, 0.6419, 0.2108], ["F", "1a", 0.4534, 0.0404, 0.8113], ["F", "1a", 0.6499, 0.8307, 0.2191], ["F", "1a", 0.7236, 0.4573, 0.7915], ["F", "1a", 0.8324, 0.3081, 0.218]], "relaxed_in": "r²SCAN+U (U = 1 eV on V)", "starting_structure": "a calculated one from the Alexandria database"}, "values": {"band_gap_eV": 3.28, "gap_type": "indirect", "valence_top_at": "zone-boundary point k = (0.5, 0, 0.5)", "conduction_bottom_at": "zone-boundary point k = (0.5, 0.5, 0.5)", "least_direct_gap_eV": 3.32, "least_direct_gap_at": "near k = (0.52, 0.2, 0.67)", "band_gap_with_spin_orbit_eV": null, "sizes_of_the_largest_moments_within_atomic_spheres_μB": {"V": 1.54}}, "ground_state": {"method": "r²SCAN+U", "program": "dft", "energy_above_hull_meV_per_atom": 72, "band_gap_eV": 1.68, "magnetic_order": "ferromagnetic", "kind_of_order_is_decided_in_this_method": false}, "notes_on_the_results": {"notes": ["Both edges belong to the majority spin.", "The remaining notes are on the crystal's structure and ground state.", "The magnetic order is undecided, since the lowest states are too close to rank with confidence.", "The gap depends on the order: in r²SCAN+U and on the same k-points, another state, with opposed spins and no net moment, has a gap that is 0.10 eV wider."]}, "run_times": {"this_property": ["HSE06 single point with band energies (10 atoms, 60 k-points, bands at 8 k-points, spin-polarised): 88 s on 16 vCPUs (Intel Xeon)."]}}